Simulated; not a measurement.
{"title": "The resistivity that dilute O adds to Zr4Al3", "method": "Plane-wave PAW DFT in our DFT code, at 570 eV with a Fermi–Dirac smearing of 0.1 eV. In a small cell of 56 sites, r²SCAN relaxed each defect from one or more shaken starts with no symmetry, and the lowest end was searched for lower electronic and magnetic states in each functional but LAK, which is run without spin, and only where r²SCAN finds no moment. A moment that gains under 0.01 eV is dropped. That form, and up to two within 0.2 eV of it, were then relaxed with their symmetry held in a large cell of 189 sites at the crystal's own lattice, which chose between them. The resistivity is that of a lone defect in the infinite metal, to all orders in the large cell's self-consistent potential (on 3×3×3 k-points), and is averaged over its equivalent sites and orientations. One at.% is one defect for each 100 of the crystal's atoms. At the Zr site 2d, a separate search in that small cell began with the guest in holes beside the empty site, or in the place of an unlike neighbour that had moved onto it. A few of its lowest new ends were further starts, and were ranked in the large cell too. One is taken if it's lower by about 0.02 eV or more. At the Zr site 2d, a lower form of another sort, with the guest well off that site or a host atom off its own, is given separately, as a pair. Its gain is from the final runs, while the energies of the next lowest ends are the relaxations', so the two can differ. PBEsol, RPBE and LAK take the same structure, scaled to their own volume of the crystal. It's the cold, dilute limit, with no phonons, clusters or Kondo effect, and with no spin–orbit coupling unless that is named.", "our tests": "In our r²SCAN tests on about ten symmetric defects in six good metals, a denser mesh or a smearing of 0.04 eV changed the resistivity by at most 2%, and a cell of half the size by at most 4% (or 5% for one very weak scatterer). On 28 impurities' places, about twice as many fresh starts of the same kinds found nothing lower by more than about 0.01 eV, but other kinds of start often did. The functionals' spread is no bound on the error. Every guest between the sites also had a separate search, which began with it in a host atom's place. That found a lower form for about one in twelve, all in compounds, and their records give that form or tell of it. About half of all the guests between the sites also had a wider search in VASP, which led to a form lower than ours for about 4% of them, so some of the rest probably have one too. Where H, B, C, N, O, F, P, S, Cl or Ar stands for a host atom, it was also searched from farther off that site. That found a lower form or pair at about one site in five, as their records say. Other guests had that search only in a few roomy hosts. About 600 of the searched sites also had a wider search in VASP, which led to a still lower form or pair at about 4% of them, so some of the rest probably have one too.", "lab check": "This method passed its lab check on elemental metals. The main method differed from the measured residual resistivities of 67 solutes and vacancies, in 12 elemental metals, by 30% on average, where our limit for passing is 35%. The 6 vacancies were off by a factor of 1.6 on average (5 too high), and the 12 solutes in cobalt by a factor of 1.6 on average (11 too low). The worst was a magnetic solute, too low by a factor of 4.9 in r²SCAN, but within a quarter in three other functionals. The main method differed from 6 less certain values, among them Ru's only two, by a factor of 2.3 on average. We found no measurement for Rh, Ir or a compound.", "host": {"formula": "Zr4Al3", "structure": "space group P6/mmm", "space group": "P6/mmm (191)", "a, b and c in r²SCAN, Å": [5.442, 5.442, 5.384]}, "defects": [{"defect": "O between the sites", "the added resistivity in the dilute limit, in µΩ·cm per at.%, as a mean over directions": {"r²SCAN": 19.0, "PBEsol": 19.5, "RPBE": 19.5, "LAK": 19.6}, "the methods' range, as % of their mean": 3, "that resistivity along each axis, in r²SCAN": {"a": 23.9, "c": 9.25}, "that resistivity from the small cell, in r²SCAN": {"relaxed": 17.7}, "the relaxed defect, in r²SCAN": {"nearest atoms' distances from it, Å (and those of their sites in the perfect crystal)": ["2 Zr at 2.04 (1.99)", "2 Zr at 2.10 (1.98)"], "largest move of a host atom, Å": 0.15, "swelling of the crystal at a fixed number of sites, Å³, from the stress": 10.7}, "search": {"starts": 7, "of which ended in this form": 2, "next lowest ends, in r²SCAN": [{"eV higher, in the small cell": 0.21, "nearest atoms": {"Al": 1, "Zr": 3}, "shortest distance, Å": 1.83}]}}, {"defect": "O bound to a vacancy on the Zr site 2e", "the added resistivity in the dilute limit, in µΩ·cm per at.%, as a mean over directions": {"r²SCAN": 44.1, "PBEsol": 40.6, "RPBE": 44.2, "LAK": 51.2}, "the methods' range, as % of their mean": 24, "that resistivity along each axis, in r²SCAN": {"a": 53.3, "c": 25.6}, "that resistivity from the small cell, in r²SCAN": {"relaxed": 44.9, "with the host's atoms left on their sites": 41.5}, "the relaxed defect, in r²SCAN": {"nearest atoms' distances from it, Å (and those of their sites in the perfect crystal)": ["1 Zr at 1.97 (2.07)", "2 Zr at 2.07 (2.04)"], "largest move of a host atom, Å": 0.32, "distance from the site's middle, Å": 1.8, "swelling of the crystal at a fixed number of sites, Å³, from the stress": -2.8}, "search": {"starts": 6, "of which ended in this form": 5, "next lowest ends, in r²SCAN": [{"eV higher, in the small cell": 1.47, "nearest atoms": {"Al": 1, "Zr": 3}, "shortest distance, Å": 1.88}]}}, {"defect": "O bound to a vacancy on the Zr site 2d", "the added resistivity in the dilute limit, in µΩ·cm per at.%, as a mean over directions": {"r²SCAN": 49.8, "PBEsol": 46.9, "RPBE": 49.2, "LAK": 56.0}, "the methods' range, as % of their mean": 18, "that resistivity along each axis, in r²SCAN": {"a": 63.3, "c": 22.8}, "that resistivity from the small cell, in r²SCAN": {"relaxed": 53.5, "with the host's atoms left on their sites": 49.8}, "the relaxed defect, in r²SCAN": {"nearest atoms' distances from it, Å (and those of their sites in the perfect crystal)": ["2 Zr at 2.12 (1.99)", "2 Zr at 2.27 (2.72)"], "largest move of a host atom, Å": 0.49, "distance from the site's middle, Å": 1.63, "swelling of the crystal at a fixed number of sites, Å³, from the stress": -1.0, "Bader charge, e": -1.37, "host atoms' median Bader charges, e": {"Al": -0.83}}, "search": {"starts": 6, "of which ended in this form": 3, "next lowest ends, in r²SCAN": [{"eV higher, in the small cell": 0.43, "nearest atoms": {"Al": 2, "Zr": 1}, "shortest distance, Å": 1.86}, {"eV higher, in the small cell": 0.44, "nearest atoms": {"Al": 1, "Zr": 2}, "shortest distance, Å": 1.84}]}, "doubts": ["Some of these results are doubtful; see the notes after them."], "notes_on_the_results": {"doubts": ["In r²SCAN it's only metastable, since the same atoms are 0.40 eV lower as a pair: O at a vacancy of Al, near Al on the Zr site 2d."]}}, {"defect": "O bound to a vacancy on the Al site", "the added resistivity in the dilute limit, in µΩ·cm per at.%, as a mean over directions": {"r²SCAN": 34.5, "PBEsol": 32.3, "RPBE": 34.6, "LAK": 36.6}, "the methods' range, as % of their mean": 12, "that resistivity along each axis, in r²SCAN": {"a": 47.6, "c": 8.22}, "that resistivity from the small cell, in r²SCAN": {"relaxed": 34.5, "with the host's atoms left on their sites": 34.5}, "the relaxed defect, in r²SCAN": {"nearest atoms' distances from it, Å (and those of their sites in the perfect crystal)": ["2 Zr at 2.01 (1.93)", "1 Zr at 2.08 (1.92)", "1 Zr at 2.26 (2.26)"], "largest move of a host atom, Å": 0.15, "distance from the site's middle, Å": 2.66, "swelling of the crystal at a fixed number of sites, Å³, from the stress": 6.6}, "search": {"starts": 6, "of which ended in this form": 2, "next lowest ends, in r²SCAN": [{"eV higher, in the small cell": 0.24, "nearest atoms": {"Zr": 4}, "shortest distance, Å": 2.03}, {"eV higher, in the small cell": 1.47, "nearest atoms": {"Zr": 4}, "shortest distance, Å": 2.05}, {"eV higher, in the small cell": 2.16, "nearest atoms": {"Zr": 5}, "shortest distance, Å": 2.1}]}}], "lower pairs": [{"defect": "O at a vacancy of Al, near Al on the Zr site 2d", "the added resistivity in the dilute limit, in µΩ·cm per at.%, as a mean over directions": {"r²SCAN": 63.0, "PBEsol": 58.1, "RPBE": 61.8, "LAK": 74.4}, "the methods' range, as % of their mean": 25, "its energy less that of O bound to a vacancy on the Zr site 2d, which has the same atoms, eV": {"r²SCAN": -0.4, "PBEsol": -0.54, "RPBE": -0.42}, "that resistivity along each axis, in r²SCAN": {"a": 84.3, "c": 20.5}, "that resistivity from the small cell, in r²SCAN": {"relaxed": 62.7}, "the relaxed defect, in r²SCAN": {"nearest atoms' distances from it, Å (and those of their sites in the perfect crystal)": ["2 Zr at 2.04 (1.93)", "2 Zr at 2.45 (2.73)"], "largest move of a host atom, Å": 3.18, "distance from the site's middle, Å": 4.54, "its distance from the nearest site, which is Al's, Å": 1.57, "host atoms that moved over 1 Å": ["Al by 3.18 Å, to 0.06 Å from the nearest site, which is Zr's"], "swelling of the crystal at a fixed number of sites, Å³, from the stress": -6.4, "Bader charge, e": -1.36, "host atoms' median Bader charges, e": {"Al": -0.83}}, "search": {"starts": 7, "of which ended in this form": 1, "next lowest ends, in r²SCAN": [{"eV higher, in the large cell": 0.41, "nearest atoms": {"Zr": 4}, "shortest distance, Å": 2.12}]}}], "where it sits": {"about": "Each place's energy over the lowest one's, in eV, with any host atom that it replaces returned to the crystal. Vibrations are left out, and this doesn't say how much dissolves. Those of the lower pairs that have a displaced host atom are left out of all this, and can be the lowest near a bound. The energies depend on the host's chemical potentials, and are given at the two outer bounds, where one of its own point defects costs nothing. A compound that forms a second phase first can stop an eV or more short of either. A functional is left out if those defects lack it, or if in it they would form by themselves. A place that is lowest at both bounds is lowest at any composition, and otherwise these don't settle it.", "at the bound that is rich in Zr": {"between the sites": {"r²SCAN": 0.0, "PBEsol": 0.0, "RPBE": 0.0}, "bound to a vacancy on the Zr site 2e": {"r²SCAN": 2.46, "PBEsol": 2.37, "RPBE": 2.07}, "bound to a vacancy on the Zr site 2d": {"r²SCAN": 3.9, "PBEsol": 3.73, "RPBE": 3.51}, "bound to a vacancy on the Al site": {"r²SCAN": 0.47, "PBEsol": 0.6, "RPBE": 0.44}}, "at the bound that is rich in Al": {"between the sites": {"r²SCAN": 0.0, "PBEsol": 0.0, "RPBE": 0.0}, "bound to a vacancy on the Zr site 2e": {"r²SCAN": 1.12, "PBEsol": 1.18, "RPBE": 0.88}, "bound to a vacancy on the Zr site 2d": {"r²SCAN": 2.56, "PBEsol": 2.54, "RPBE": 2.32}, "bound to a vacancy on the Al site": {"r²SCAN": 2.25, "PBEsol": 2.18, "RPBE": 2.03}}, "halfway between those": {"between the sites": {"r²SCAN": 0.0, "PBEsol": 0.0, "RPBE": 0.0}, "bound to a vacancy on the Zr site 2e": {"r²SCAN": 1.79, "PBEsol": 1.78, "RPBE": 1.48}, "bound to a vacancy on the Zr site 2d": {"r²SCAN": 3.23, "PBEsol": 3.14, "RPBE": 2.92}, "bound to a vacancy on the Al site": {"r²SCAN": 1.36, "PBEsol": 1.39, "RPBE": 1.23}}}, "series": ["The resistivity of O between the sites in conductors for wiring", "The resistivity of foreign atoms between the sites of Zr4Al3", "The resistivity of O in place of an atom in conductors for wiring", "The resistivity of foreign atoms on the Zr site 2e of Zr4Al3", "The resistivity of foreign atoms on the Zr site 2d of Zr4Al3", "The resistivity of foreign atoms on the Al site of Zr4Al3", "The resistivity of O paired with a vacancy or a displaced atom in conductors for wiring"], "structures, in r²SCAN": {"crystal": {"primitive vectors, Å": [[0.0, 0.0, 5.3837], [5.4418, 0.0, 0.0], [-2.7209, 4.7128, 0.0]], "atoms, Å": ["Zr 0 0 1.4023", "Zr 0 0 3.9815", "Zr 0 3.1418 2.6919", "Zr 2.7209 1.5709 2.6919", "Al -1.3605 2.3564 0", "Al 2.7209 0 0", "Al 1.3605 2.3564 0"], "supercell, in primitive vectors": [[3, 0, 0], [0, 3, 0], [0, 0, 3]]}, "O between the sites": {"place in the crystal, Å": [-0.754, 1.305, 2.692], "nearest atoms, from there": ["O 0 0 0", "Zr 0.772 1.885 0", "Zr -2.018 0.274 0", "Zr 0.799 -1.383 -1.361", "Zr 0.799 -1.383 1.361", "Al -0.622 1.077 -2.841", "Al -0.622 1.077 2.841", "Zr 3.565 0.265 0", "Zr -2.012 -2.955 0", "Al 2.114 1.045 -2.711", "Al -1.962 -1.308 -2.711", "Al 2.114 1.045 2.711", "Al -1.962 -1.308 2.711", "Zr -1.955 3.387 -1.289", "Zr -1.955 3.387 1.289", "Zr 0.752 -1.302 4.137", "Zr 0.752 -1.302 -4.137", "Al 0.757 3.412 -2.691", "Al -3.333 1.051 -2.691", "Al 0.757 3.412 2.691", "Al -3.333 1.051 2.691", "Zr 3.462 -2.856 0", "Zr 0.743 -4.426 0", "Al 3.484 -1.31 -2.714", "Al -0.607 -3.672 -2.714", "Al 3.484 -1.31 2.714", "Al -0.607 -3.672 2.714"]}, "O bound to a vacancy on the Zr site 2e": {"place in the crystal, Å": [0.0, 0.0, 1.402], "nearest atoms, from there": ["O 0.715 1.239 1.087", "Zr -0.056 -0.097 2.304", "Zr -0.003 -0.005 -2.483", "Al 1.378 -2.371 -1.377", "Al -2.742 0.008 -1.377", "Al -1.374 -2.38 -1.376", "Al -1.384 2.394 -1.43", "Al 2.765 -0.001 -1.43", "Al 1.398 2.421 -1.534", "Zr 0.001 3.173 1.256", "Zr 2.747 1.587 1.256", "Zr -2.755 -1.586 1.285", "Zr 0.004 -3.179 1.285", "Zr 2.767 -1.65 1.283", "Zr -2.813 1.571 1.283", "Al -1.346 2.325 3.959", "Al 2.687 -0.003 3.959", "Al 1.343 -2.352 3.967", "Al -2.708 -0.012 3.967", "Al -1.364 -2.363 3.97", "Al 1.363 2.361 4.081", "Al -4.085 -2.357 -1.403", "Al 0.001 -4.716 -1.403", "Al -0.001 4.726 -1.397", "Al 4.094 2.362 -1.397", "Al 4.093 -2.362 -1.412", "Al -4.092 2.364 -1.412"]}, "O bound to a vacancy on the Zr site 2d": {"place in the crystal, Å": [0.0, 3.142, 2.692], "nearest atoms, from there": ["O -1.41 0.814 0", "Zr -0.095 2.66 0", "Zr -2.351 -1.248 0", "Zr 2.679 -1.546 0", "Al 1.346 -0.777 -2.722", "Al 1.346 -0.777 2.722", "Al -1.357 -0.789 -2.883", "Al 0.005 1.57 -2.883", "Al -1.357 -0.789 2.883", "Al 0.005 1.57 2.883", "Zr 0.007 -3.184 -1.305", "Zr 0.007 -3.184 1.305", "Zr 2.76 1.586 -1.305", "Zr 2.76 1.586 1.305", "Zr -2.811 1.623 -1.376", "Zr -2.811 1.623 1.376", "Al 1.347 3.897 -2.668", "Al -2.702 -3.115 -2.668", "Al 1.347 3.897 2.668", "Al -2.702 -3.115 2.668", "Al -1.361 3.892 -2.678", "Al -4.051 -0.767 -2.678", "Al -1.361 3.892 2.678", "Al -4.051 -0.767 2.678"]}, "O bound to a vacancy on the Al site": {"place in the crystal, Å": [-1.36, 2.356, 0.0], "nearest atoms, from there": ["O -0.544 0.943 2.422", "Al 2.665 -0.007 0.01", "Al -1.327 -2.312 0.01", "Al 1.341 2.353 -0.049", "Al -2.708 0.015 -0.049", "Zr 1.381 -2.393 -1.379", "Zr -1.417 2.455 1.299", "Zr 1.395 -2.415 1.413", "Zr 1.369 0.8 -2.695", "Zr -1.378 -0.786 -2.695", "Zr -1.393 2.413 -1.447", "Zr 1.44 0.804 2.736", "Zr -1.416 -0.846 2.736", "Al 4.091 -2.352 0.003", "Al -0.008 -4.719 0.003", "Al 0.007 4.737 -0.025", "Al -4.106 2.363 -0.025", "Zr 1.36 -2.355 -3.961", "Zr 1.357 -2.351 3.982", "Zr -1.363 2.361 3.973", "Zr -1.364 2.363 -3.993", "Zr 4.075 2.356 -1.4", "Zr -4.078 -2.351 -1.4", "Zr 4.08 2.367 1.396", "Zr -4.09 -2.349 1.396", "Zr 4.07 -0.781 -2.682", "Zr -1.359 -3.915 -2.682"]}, "O at a vacancy of Al, near Al on the Zr site 2d": {"place of the site that lost its atom, Å": [0.0, 3.142, 2.692], "nearest atoms, from there": ["Al 0.042 0.024 0.043", "Al 1.399 -0.761 -2.656", "Al 0.04 1.592 -2.656", "Zr 2.717 -1.559 0.007", "Zr 0.009 3.133 0.007", "Zr -2.726 -1.574 0.026", "Al 1.369 -0.791 2.737", "Al 0 1.581 2.737", "Al -1.371 -0.791 2.754", "Zr 0 -3.1 1.279", "Zr -2.684 1.55 1.279", "Zr 2.688 1.552 1.293", "Zr 2.711 1.565 -1.277", "Zr 0.007 -3.124 -1.295", "Zr -2.702 1.568 -1.295", "O -1.36 -0.785 -4.265", "Al -2.747 -3.136 -2.625", "Al -4.089 -0.811 -2.625", "Al 2.701 -3.121 -2.694", "Al -1.352 3.899 -2.694", "Al 4.073 -0.78 -2.681", "Al 1.362 3.917 -2.681", "Zr -0.134 -2.901 -4.061", "Zr -2.579 1.334 -4.061", "Zr 0.067 0.039 -5.466", "Zr -2.788 -1.61 -5.469"]}}, "run_times": ["r²SCAN relaxation of the perfect crystal in our DFT code (7 atoms): 14 s on 8 vCPUs (AMD EPYC).", "r²SCAN relaxations from several starts, without symmetry, in our DFT code, 5 runs (56 to 57 atoms): 339 to 5,365 s each on 16 vCPUs (AMD EPYC, AMD EPYC 9755, Intel Xeon, Intel Xeon 6975P-C).", "r²SCAN search for lower electronic states in our DFT code, 5 runs (56 to 57 atoms): 502 to 1,474 s each on 16 vCPUs (AMD EPYC 9755, Intel Xeon).", "PBEsol stresses of the perfect crystal, for its volume, in our DFT code (7 atoms): 42 s on 8 vCPUs (AMD EPYC).", "PBEsol search for lower electronic states in our DFT code, 5 runs (56 to 57 atoms): 218 to 549 s each on 16 vCPUs (AMD EPYC, AMD EPYC 9755, Intel Xeon 6975P-C, Intel Xeon Platinum 8259CL).", "RPBE stresses of the perfect crystal, for its volume, in our DFT code (7 atoms): 43 s on 8 vCPUs (AMD EPYC).", "RPBE search for lower electronic states in our DFT code, 5 runs (56 to 57 atoms): 155 to 416 s each on 16 vCPUs (AMD EPYC, Intel Xeon, Intel Xeon 6975P-C).", "r²SCAN relaxation in our DFT code, 5 runs (189 to 190 atoms): 721 to 2,134 s each on 16 vCPUs (AMD EPYC, AMD EPYC 9755, Intel Xeon, Intel Xeon Platinum 8488C).", "r²SCAN residual resistivity in our DFT code, 12 runs (56 to 190 atoms): 83 to 1,521 s each on 16 vCPUs (AMD EPYC, AMD EPYC 9755, AMD EPYC 9R45, Intel Xeon, Intel Xeon 6975P-C).", "PBEsol residual resistivity in our DFT code, in which at least one calculation stopped for want of memory: 301 s on 16 vCPUs (AMD EPYC).", "PBEsol residual resistivity in our DFT code (190 atoms): 29 s on one H100.", "RPBE residual resistivity in our DFT code, in which at least one calculation stopped for want of memory, 2 runs: 301 to 441 s each on 16 vCPUs (AMD EPYC, Intel Xeon 6975P-C).", "RPBE residual resistivity in our DFT code, 2 runs (189 to 190 atoms): 25 to 26 s each on one H100.", "LAK stresses of the perfect crystal, for its volume, in our DFT code (7 atoms): 40 s on 8 vCPUs (AMD EPYC).", "LAK residual resistivity in our DFT code, 4 runs (189 to 190 atoms): 829 to 1,118 s each on 16 vCPUs (Intel Xeon, Intel Xeon 6975P-C).", "r²SCAN single point on the perfect supercell in our DFT code, 2 runs (56 to 189 atoms): 17 to 55 s each on 16 vCPUs (AMD EPYC).", "PBEsol single point on the perfect supercell in our DFT code (189 atoms): 58 s on 16 vCPUs (AMD EPYC).", "RPBE single point on the perfect supercell in our DFT code (189 atoms): 50 s on 16 vCPUs (AMD EPYC).", "r²SCAN stresses of the perfect crystal, for its volume, in our DFT code (7 atoms): 44 s on 8 vCPUs (AMD EPYC).", "r²SCAN residual resistivity in our DFT code, in which at least one calculation stopped for want of memory: 897 s on 16 vCPUs (Intel Xeon 6975P-C).", "r²SCAN residual resistivity in our DFT code (189 atoms): 37 s on one H100.", "PBEsol residual resistivity in our DFT code, 4 runs (189 atoms): 419 to 706 s each on 16 vCPUs (Intel Xeon, Intel Xeon 6975P-C).", "RPBE residual resistivity in our DFT code, 3 runs (189 atoms): 279 to 1,370 s each on 16 vCPUs (AMD EPYC, Intel Xeon, Intel Xeon Platinum 8488C).", "r²SCAN relaxation in our DFT code, in which at least one calculation stopped for want of memory: 1,155 s on 16 vCPUs (Intel Xeon 6975P-C).", "r²SCAN relaxation in our DFT code (189 atoms): 34 s on one H100.", "LAK residual resistivity in our DFT code, in which at least one calculation stopped for want of memory: 159 s on 16 vCPUs (Intel Xeon 6975P-C).", "LAK residual resistivity in our DFT code (189 atoms): 39 s on one H100."]}